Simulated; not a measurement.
{"formula": "LiCrGe2O6", "space_group": "P2_1/c", "property": "relaxed structure and ground state", "method": {"name": "PBEsol", "program": "dft", "in_general": "The crystal is relaxed with density functional theory in a plane-wave PAW code, using PBEsol, a GGA functional, with spin. DFT starts from a learned potential's guess (PET-MAD or PET-OMat) where that lies near the starting structure, and from the starting structure too where the guess goes far. A few collinear magnetic orders are tried wherever a moment survives, and the relaxation keeps the starting symmetry unless such an order lowers it. All this is at 0 K, for perfectly ordered crystals, without zero-point energy, spin–orbit coupling, a Hubbard U or long-range dispersion forces."}, "structure": {"cell": {"a": 9.576, "b": 8.673, "c": 5.318, "beta": 103.03}, "sites": [["Li", "4e", 0.2428, 0.0128, 0.4592], ["Cr", "4e", 0.2483, 0.6613, 0.4571], ["Ge", "4e", 0.0541, 0.1573, 0.829], ["Ge", "4e", 0.4547, 0.1542, 0.2216], ["O", "4e", 0.1138, 0.1842, 0.1672], ["O", "4e", 0.1329, 0.5075, 0.2418], ["O", "4e", 0.1369, 0.6666, 0.738], ["O", "4e", 0.3554, 0.6649, 0.1796], ["O", "4e", 0.3822, 0.205, 0.4898], ["O", "4e", 0.3874, 0.5303, 0.6638]], "relaxed_in": "PBEsol", "starting_structure": "a measured one from the Crystallography Open Database", "before_relaxation": {"space_group": "P2_1/c", "cell": {"a": 9.52, "b": 8.719, "c": 5.341, "beta": 103.15}, "sites": [["Li", "4e", 0.2429, 0.0141, 0.4639], ["Cr", "4e", 0.2487, 0.6599, 0.4614], ["Ge", "4e", 0.0542, 0.1584, 0.8246], ["Ge", "4e", 0.4532, 0.1556, 0.2266], ["O", "4e", 0.1129, 0.1891, 0.1577], ["O", "4e", 0.1308, 0.5072, 0.2447], ["O", "4e", 0.1359, 0.6679, 0.7409], ["O", "4e", 0.3573, 0.6675, 0.1841], ["O", "4e", 0.3824, 0.2094, 0.4903], ["O", "4e", 0.3858, 0.5259, 0.6688]]}}, "values": {"volume_Å3_per_atom": 10.76, "density_g_per_cm3": 4.63, "formation_energy_eV_per_atom": -1.854, "band_gap_eV": 1.72, "least_direct_gap_eV": 1.72, "magnetic_order": "antiferromagnetic", "net_spin_moment_μB_per_formula_unit": 0.0, "largest_atomic_spin_moment_μB": 2.27}, "measured": ["Measured at 295 K: a = 9.520 Å, b = 8.719 Å, c = 5.341 Å and β = 103.15° (Redhammer et al., Acta Crystallographica C, 2008; COD 2016855). The relaxed volume is 0.3% smaller. In the measured cell, the relaxed fractional coordinates put every atom within 0.07 Å of its measured place."], "notes_on_the_results": {"notes": ["Relaxed LiCrGe₂O₆: space group P2_1/c, 40 atoms in the primitive cell, 10.76 Å³ per atom, 4.63 g/cm³", "Neighbours: Li has 6 O at 2.03 to 2.35 Å [LiO₆ octahedron, uneven bonds, angles 74 to 116°]. Cr has 6 O at 1.90 to 2.04 Å [CrO₆ octahedron, angles 81 to 99°]. Ge1 and Ge2 have 4 O at 1.73 to 1.78 Å [GeO₄ tetrahedron, angles 100 to 118°]. O1 and O5 have 2 Ge at 1.76 to 1.78 Å (122 to 125° apart) and 1 Li at 2.12 to 2.30 Å. O2 has 1 Ge at 1.73 Å, 1 Cr at 1.93 Å and 1 Li at 2.03 Å. O3 and O4 have 1 Ge at 1.78 Å, 2 Cr at 1.98 to 2.04 Å and 1 Li at 2.07 to 2.08 Å. O6 has 1 Ge at 1.73 Å, 1 Cr at 1.90 Å (Ge–O–Cr 147°) and 1 Li at 2.35 Å. The shortest Li–Ge distance is 2.89 Å, Li–Cr 3.04 Å, Cr–Cr 3.07 Å, Ge–Ge 3.11 Å and Cr–Ge 3.20 Å.", "Formation energy: −1.854 eV per atom, from bcc Li (space group Im-3m), bcc Cr (space group Im-3m), Ge (space group Fd-3m) and O₂ molecules.", "Magnetism: antiferromagnetic, with no net moment. Spins are opposed in all of the Cr–Cr pairs at 3.07 Å. The spins form alternating (1 0 −1) layers, 2.5 Å apart. The moments within atomic spheres, whose radii are about 0.4 of each atom's shortest bond and so grow with it, are Cr ±2.27 μB.", "This is the lowest state found from 14 collinear starts. On the structure relaxed from parallel spins, rougher runs with fewer k-points give the states these energies in meV per Cr, by the share of Cr–Cr pairs that are opposed: this order (all at 3.09 Å, all at 5.48 Å and all at 5.60 Å), −3.0; all at 3.09 Å, none at 5.48 Å and all at 5.60 Å, −2.8; half at 3.09 Å, none at 5.48 Å and all at 5.60 Å, −2.0; half at 3.09 Å, all at 5.48 Å and all at 5.60 Å, −1.7; parallel, 0. With each relaxed and with the full k-points, this state lies 5.3 meV per Cr below parallel spins. The list leaves out further states, from −1.4 up.", "Band gap (PBEsol): 1.72 eV, direct, at Γ. The valence bands are as high at the zone-boundary point k = (0.5, 0, −0.5), to within 0.01 eV. Here k is in the reciprocal axes of the conventional cell."]}, "run_times": {"this_calculation": ["PBEsol single point, 7 runs (40 atoms): from 16 s (16 k-points, light settings) to 50 s (24 k-points, spin-polarised) on 4 vCPUs (Intel Xeon), summing to 3.7 min.", "PBEsol single point, 12 runs (spin-polarised): from 8 s (40 atoms, 16 k-points, light settings) to 89 s (40 atoms, 96 k-points) on 16 vCPUs, summing to 4.4 min.", "PBEsol relaxation, 3 runs (40 atoms, 24 k-points, spin-polarised): from 18 s (7 steps) to 56 s (5 steps) on 16 vCPUs, summing to 1.8 min.", "PBEsol single point with band energies, 2 runs (40 atoms, 96 k-points, spin-polarised): 89 s (bands at 21 k-points) and 2.3 min (bands at 66 k-points) on 16 vCPUs (Intel Xeon).", "Together these used 2.9 vCPU-hours."]}}